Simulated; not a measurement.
{"formula": "BiTe2Br4", "space_group": "P-1", "property": "relaxed structure and formation energy", "method": {"name": "r²SCAN+rVV10", "program": "dft", "known_error": "On crystals of molecules or chains in our tests, it missed measured formation enthalpies by 0.07 eV per atom and volumes by 3% on average. Its competing phases and elements may have used any of our builds. Put on one zero, their energies agreed within 0.13 meV per atom in nine of ten, but about one magnetic run in fifty ended in another state."}, "notes": ["DFT took every step of the relaxation. No distortion of lower symmetry was looked for, except any that an order of spins or orbitals brings, so the crystal may be unstable against one.", "The values with spin–orbit coupling rest on a further run, with no atom moved. All the others leave it out. In our tests on four compounds of Pb, formation energies lay 0.12 eV per atom below measured enthalpies on average without the coupling, and 0.03 below with it.", "The hull is built from a list of measured and predicted phases of these elements, in the same method. Most of those were relaxed by a learned potential and then loosely by DFT, which in a few left the potential's cell as it was.", "Without spin–orbit coupling, which lowers free atoms of Tl, Pb, Bi and Po, the cohesive energy is too high.", "A label such as Te1 counts that element's sites, in the structure's order.", "The formation energy is relative to rhombohedral Bi, trigonal Te and solid Br₂."], "caution": "Some of these results are doubtful; see the notes after them.", "values": {"formation_energy_eV_per_atom": -0.525, "energy_above_hull_meV_per_atom": 18, "cohesive_energy_eV_per_atom": 2.45, "band_gap_eV": 1.1, "gap_is_direct": true, "least_direct_gap_eV": 1.1, "density_g_per_cm3": 5.29, "volume_Å3_per_atom": 35.15, "magnetic_order": "none", "formation_energy_with_spin_orbit_eV_per_atom": -0.477, "band_gap_with_spin_orbit_eV": 1.09, "least_direct_gap_with_spin_orbit_eV": 1.11, "dimensions_of_bonding": 1, "is_polar": false, "nearest_neighbours_Å": {"Bi–Br": 2.68, "Te–Te": 2.69}, "neighbours": {"Bi": "6 Br at 2.68 to 3.11 Å [BiBr₆ octahedron, uneven bonds, angles 84 to 97°]", "Te1": "2 Te at 2.69 and 2.73 Å (89° apart)", "Te2": "2 Te at 2.69 and 2.73 Å (91° apart) and 1 Br at 3.19 Å", "Br1": "1 Bi at 2.78 Å and 1 Te at 3.19 Å (Bi–Br–Te 126°)", "Br2 and Br4": "2 Bi at 2.79 to 3.11 Å (92 to 95° apart)", "Br3": "1 Bi at 2.68 Å"}, "lowest_mixture_of_other_formulas": [{"formula": "BiBr3", "space_group": "C2/m", "share_of_atoms": 0.571, "formation_energy_eV_per_atom": -0.814, "structure_is_from": "the Materials Project"}, {"formula": "Te2Br", "space_group": "Pnma", "share_of_atoms": 0.429, "formation_energy_eV_per_atom": -0.183, "structure_is_from": "the Materials Project"}], "energy_above_that_mixture_meV_per_atom": 18}, "structure": {"cell": {"a": 7.179, "b": 7.677, "c": 9.169, "alpha": 93.23, "beta": 102.15, "gamma": 93.12}, "sites": [["Bi", "2i", 0.2156, 0.4068, 0.3854], ["Te", "2i", 0.2676, 0.8679, 0.0112], ["Te", "2i", 0.3878, 0.0459, 0.7999], ["Br", "2i", 0.0556, 0.0654, 0.3215], ["Br", "2i", 0.1337, 0.4452, 0.7052], ["Br", "2i", 0.2966, 0.4149, 0.113], ["Br", "2i", 0.4288, 0.7533, 0.4629]], "relaxed_in": "r²SCAN+rVV10", "before_relaxation": {"source": "a calculated one from the Materials Project", "space_group": "P-1", "cell": {"a": 7.514, "b": 8.044, "c": 9.363, "alpha": 91.57, "beta": 102.76, "gamma": 94.76}, "sites": [["Bi", "2i", 0.2125, 0.4152, 0.3872], ["Te", "2i", 0.2818, 0.8589, 0.0115], ["Te", "2i", 0.3841, 0.0473, 0.8019], ["Br", "2i", 0.0423, 0.0893, 0.3112], ["Br", "2i", 0.1179, 0.4338, 0.6973], ["Br", "2i", 0.291, 0.4294, 0.1186], ["Br", "2i", 0.447, 0.7432, 0.4597]]}}, "notes_on_the_results": {"notes": ["Through its 6 Br, Bi shares edges with 2 Bi. That count leaves out Te.", "The strongest bonds, judged by their lengths, form chains and separate Te₄ groups, and the shortest contact between those is Te–Br at 3.19 Å.", "Another structure of this formula, one from Alexandria in space group P-1 too, is level with the crystal, and its volume is about 2% larger.", "No moments survive from a start with parallel spins.", "The band gap is direct, at the zone-boundary point k = (0.5, 0, 0). Here k is in the reciprocal axes of the conventional cell.", "Spin–orbit coupling narrows the gap in r²SCAN+rVV10 little, if at all. In our tests on such compounds of Pb, Bi or Po, that gap was typically 20 to 30% narrower than HSE06's, which may itself be too wide."]}, "run_times": {"relaxation_and_ground_state": ["r²SCAN+rVV10 single point, 2 runs (14 atoms, spin-polarised): 7 s (18 k-points) and 13 s (24 k-points) on 16 vCPUs (AMD EPYC).", "r²SCAN+rVV10 single point (14 atoms, 18 k-points): 14 s on 4 vCPUs (AMD EPYC).", "r²SCAN+rVV10 relaxation, 7 runs (14 atoms): from 13 s (24 k-points, 5 steps) to 29 s (24 k-points, 11 steps) on 16 vCPUs (AMD EPYC), summing to 2.0 min.", "r²SCAN+rVV10 single point with band energies, 2 runs (14 atoms, 24 k-points): 17 s (bands at 107 k-points) and 19 s (bands at 76 k-points) on 16 vCPUs (AMD EPYC).", "r²SCAN+rVV10+SOC single point with band energies (14 atoms, 18 k-points, bands at 12 k-points): 18 s on 16 vCPUs (AMD EPYC).", "Together these used 52 vCPU-minutes."]}}